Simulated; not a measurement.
{"formula": "Ti3Pd2Zn", "space_group": "P4mm", "property": "magnetic ground state among collinear orders", "method": {"name": "r²SCAN", "program": "dft", "known_error": "On metals with no moment on V to Ni or in an f shell in our tests, it told rightly whether a magnet has a net moment or is an antiferromagnet in 4 of 7, gave moments to 7 of 18 that have no magnetic order, and made weak magnets' moments several times too large. Its competing phases and elements may have used any of our builds. Put on one zero, their energies agreed within 0.13 meV per atom in nine of ten, but about one magnetic run in fifty ended in another state."}, "notes": ["The moments are spins alone, and a site's is that within a sphere whose radius is about 0.4 of its atom's shortest bond.", "A label such as Ti1 counts that element's sites, in the structure's order.", "The polarisation is averaged over about 0.1 eV.", "r²SCAN can give a metal moments that are too large, or that the real one lacks, and can choose the wrong order."], "caution": "Some of these results are doubtful; see the notes after them.", "structure": {"cell": {"a": 3.093, "c": 9.721}, "sites": [["Ti", "1a", 0, 0, 0], ["Ti", "1a", 0, 0, 0.3423], ["Ti", "1b", 0.5, 0.5, 0.5214], ["Pd", "1a", 0, 0, 0.6809], ["Pd", "1b", 0.5, 0.5, 0.1776], ["Zn", "1b", 0.5, 0.5, 0.8324]], "relaxed_in": "r²SCAN", "starting_structure": "a calculated one from the Open Quantum Materials Database"}, "values": {"magnetic_order": "ferromagnetic", "kind_of_order_is_decided_in_this_method": false, "net_moment_μB_per_formula_unit": 1.02, "magnetisation_T": 0.13, "site_moments_μB": {"Ti1": 0.73, "Pd2": 0.06}, "spin_polarisation_at_fermi_level_percent": 9, "list_of_orders": [{"order": "parallel spins", "energy_meV_per_magnetic_atom": 0}, {"order": "spins opposed in none of the Ti1–Ti1 pairs at 3.09 Å, none at 4.37 Å and all at 9.72 Å", "energy_meV_per_magnetic_atom": 1.3}, {"order": "spins opposed in 1/4 of the Ti1–Ti1 pairs at 3.09 Å, half at 4.37 Å and none at 9.72 Å", "energy_meV_per_magnetic_atom": 17.3}, {"order": "spins opposed in half of the Ti1–Ti1 pairs at 3.09 Å, all at 4.37 Å and none at 9.72 Å", "energy_meV_per_magnetic_atom": 34}]}, "ground_state": {"method": "r²SCAN", "program": "dft", "energy_above_hull_meV_per_atom": 30}, "notes_on_the_results": {"notes": ["By their coarse meshes of k-points, the list's energies can be several meV off.", "The magnetic order is undecided, since the lowest states are too close to rank with confidence. One of them has opposed spins and no net moment, and the values are for another.", "This is the lowest state found from nine collinear starts. The list's distances and energies, per magnetic atom, are from rougher runs with fewer k-points, on the structure relaxed from parallel spins. With the two compared states relaxed and with the full k-points, the best other state lies 0.5 meV per magnetic atom higher. The list leaves out further states, from +35 up. The atoms that count as magnetic here are 1/3 of the Ti."]}}